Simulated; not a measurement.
{"formula": "La2NpTaN6", "space_group": "P2_1/c", "property": "Bader charges", "method": {"name": "r²SCAN, with Bader's analysis of the density", "program": "our DFT code", "known_error": "In our tests on over 100 crystals, our DFT code's and VASP's mean charges of an element differed by 0.01 e in the median, and by about 0.3 e at most, in perchlorates, where our DFT code's match a calculation with all the electrons."}, "notes": ["A Bader charge is not an oxidation state: in a salt it's usually smaller, and in an alloy it also counts how the atoms share the space.", "Our own script averages the atoms' charges, and gives any maximum of the density on a bond between two like atoms of a non-metal or metalloid to those atoms.", "The values leave out spin–orbit coupling.", "The remaining notes are on the crystal's structure and ground state.", "The ground state's two gaps alone don't show whether spin–orbit coupling has inverted the bands.", "With spin–orbit coupling a gap in r²SCAN is usually too narrow, unless the bands are inverted, so it needn't be nearer the real one than the gap without."], "values": {"mean_charges_e": {"La": 1.98, "Np": 2.42, "Ta": 2.63, "N": -1.5}, "mean_basin_volumes_Å3": {"La": 18.4, "Np": 13.5, "Ta": 9.8, "N": 13.1}}, "structure": {"cell": {"a": 5.852, "b": 5.793, "c": 10.059, "beta": 125.46}, "sites": [["La", "4e", 0.2566, 0.0206, 0.751], ["Np", "2a", 0, 0, 0], ["Ta", "2d", 0.5, 0, 0.5], ["N", "4e", 0.1713, 0.0093, 0.2511], ["N", "4e", 0.2721, 0.7229, 0.0439], ["N", "4e", 0.3177, 0.2219, 0.0411]], "relaxed_in": "r²SCAN", "starting_structure": "a calculated one from the Alexandria database"}, "ground_state": {"method": "r²SCAN", "program": "our DFT code", "energy_above_hull_meV_per_atom": 58, "magnetic_order": "none"}, "notes_on_the_results": {"notes": ["The remaining notes are on the crystal's structure and ground state.", "At its size, the gap in r²SCAN is typically 20 to 40% too narrow, by our tests, and can be under half the real one."]}, "run_times": {"this_property": ["Our DFT code, r²SCAN single point with Bader charges (20 atoms, 150 k-points): 29 s on 16 vCPUs (Intel Xeon)."]}}